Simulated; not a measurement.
{"material": "amorphous AlInO₃ on GaN", "family": "amorphous insulators on GaN and silicon carbide", "design": {"channel": "GaN", "host": "Al", "guest": "In", "share": 0.5, "nitrogen": 0}, "what": "one cell of amorphous AlInO₃", "formula": "Al24In24O72", "method": "Quenched from the melt with the learned potential PET-MAD, which also gave the vibrations, and relaxed with its cell in r²SCAN (our DFT code). The gap with vibrations is from one snapshot, so its difference from the gap at rest is noisy. A gap is at Γ. It passes over one filled level for every 20 anions, and up to as many empty ones that are spread over fewer than ten atoms. The optical permittivity is from r²SCAN in VASP.", "check_against_measurements": {"summary": "Barriers for holes were compared with 18 photoemission values from three groups, mostly of simple oxides on GaN. A change of insulator within one group's values was 0.63 eV off, against 1.03 eV for predicting no change, but among the metal oxides alone it was hardly better than predicting no change. Barriers for electrons failed the same check (1.6 eV off, no better than no change), and oxynitrides, the interface's own dipole and the other properties are unchecked.", "properties": {"barrier for holes": {"bar": "missed, with an error in a change of 0.63 eV, where 0.5 was allowed and predicting no change gives 1.03", "least_change_taken_as_resolved": "0.65 eV"}}, "failed": {"barrier for electrons": "an error in a change of 1.63 eV, against a bar of 0.50 and 1.60 for predicting no change"}}, "known_limit": "Against 12 measured cases on GaN and SiC, ten of this method's conduction edges were within about 0.8 eV, as often high as low. MgO's was about 3 eV too low, and that of an oxide of Al and Ti 1.5 eV too high. So a change in the barrier for electrons between insulators was no better than predicting none.", "caveats": ["By our own rule, a cell is partly crystallised if its cations' strongest Bragg peak is over half a perfect crystal's. Glassy ones have 0.15 to 0.4 of it, and some lie between.", "The hybrid's gaps of these glasses can miss those of real films by about 2 eV either way. Silica's is 9.9 eV against a measured 8.9 (Afanas'ev and Stesmans, 2000), and MgO's barriers on GaN are 2.3 eV for holes and 0.1 for electrons, against a measured 1.2 and 2.8 (Supardan and colleagues, 2019)."], "quench_ps": 14.4, "partly_crystallised": false, "density_g_cm3": 5.076, "optical_permittivity_zz": 3.481, "gap_ev": {"r2scan": 2.239, "hse06": 3.305, "dielectric_dependent_pbe0": 4.395, "dielectric_dependent_pbe0_with_vibrations": 4.277}, "cations": {"Al": {"anions_around": 4.458, "median_bond_angstrom": 1.8}, "In": {"anions_around": 5.542, "median_bond_angstrom": 2.164}}, "largest_force_left_ev_angstrom": 0.023, "structure_from_learned_potential": {"lattice_angstrom": [[11.439, 0.0, 0.0], [0.0, 11.439, 0.0], [0.0, 0.0, 11.439]], "sites_fractional": [["Al", 0.4277, 0.5069, 0.8868], ["O", 0.8033, 0.9402, 0.0906], ["Al", 0.158, 0.5491, 0.8253], ["O", 0.4947, 0.3824, 0.2935], ["O", 0.929, 0.1754, 0.1998], ["O", 0.6467, 0.4983, 0.074], ["O", 0.8675, 0.3317, 0.9942], ["Al", 0.5182, 0.9941, 0.2436], ["O", 0.7282, 0.5442, 0.3387], ["Al", 0.9604, 0.0455, 0.7091], ["O", 0.0442, 0.9891, 0.8361], ["In", 0.5345, 0.1171, 0.9048], ["O", 0.8043, 0.0548, 0.7499], ["O", 0.717, 0.1302, 0.976], ["In", 0.5685, 0.3455, 0.1272], ["O", 0.4693, 0.223, 0.0442], ["O", 0.4864, 0.6362, 0.2943], ["O", 0.3134, 0.608, 0.8489], ["O", 0.5373, 0.9743, 0.6286], ["O", 0.9824, 0.4804, 0.4095], ["O", 0.2422, 0.514, 0.3972], ["O", 0.2242, 0.6492, 0.2156], ["O", 0.3429, 0.9253, 0.2209], ["O", 0.7659, 0.3959, 0.7379], ["O", 0.1434, 0.4923, 0.9707], ["Al", 0.3188, 0.1727, 0.0724], ["In", 0.1893, 0.6976, 0.3978], ["O", 0.0247, 0.0744, 0.559], ["Al", 0.0326, 0.9619, 0.4475], ["Al", 0.6597, 0.8862, 0.4974], ["In", 0.6566, 0.1237, 0.6232], ["In", 0.6364, 0.6425, 0.1917], ["In", 0.3637, 0.5204, 0.2448], ["O", 0.8323, 0.2764, 0.4489], ["O", 0.8636, 0.8055, 0.8533], ["O", 0.1866, 0.2037, 0.7408], ["In", 0.8519, 0.8433, 0.2499], ["In", 0.117, 0.4229, 0.2942], ["O", 0.3158, 0.0849, 0.4402], ["O", 0.4231, 0.1244, 0.2525], ["O", 0.5675, 0.5497, 0.8404], ["Al", 0.8656, 0.3056, 0.1451], ["Al", 0.7002, 0.0517, 0.108], ["O", 0.1018, 0.8296, 0.4785], ["In", 0.0433, 0.8099, 0.9134], ["O", 0.9614, 0.4342, 0.174], ["O", 0.7351, 0.0231, 0.5017], ["O", 0.4298, 0.498, 0.6155], ["In", 0.805, 0.2467, 0.8406], ["O", 0.9944, 0.4554, 0.795], ["Al", 0.2541, 0.4126, 0.0339], ["O", 0.9628, 0.2074, 0.7586], ["O", 0.2575, 0.2749, 0.9661], ["O", 0.956, 0.8829, 0.6493], ["Al", 0.4861, 0.7827, 0.3507], ["Al", 0.0671, 0.3212, 0.7372], ["In", 0.2546, 0.4571, 0.5765], ["In", 0.4185, 0.6705, 0.589], ["Al", 0.8486, 0.7862, 0.7001], ["Al", 0.3101, 0.2735, 0.8137], ["O", 0.2303, 0.6518, 0.5907], ["O", 0.5633, 0.7426, 0.4961], ["In", 0.7208, 0.6372, 0.5055], ["Al", 0.3507, 0.7573, 0.8594], ["Al", 0.9721, 0.3343, 0.4659], ["O", 0.2065, 0.4162, 0.7539], ["O", 0.2496, 0.3877, 0.1839], ["O", 0.9139, 0.978, 0.349], ["O", 0.3977, 0.8124, 0.9984], ["O", 0.5852, 0.2379, 0.4918], ["O", 0.7275, 0.3058, 0.2179], ["O", 0.0149, 0.7247, 0.2769], ["O", 0.1484, 0.8463, 0.0755], ["O", 0.2083, 0.1531, 0.1849], ["O", 0.0691, 0.3387, 0.5829], ["O", 0.6655, 0.0676, 0.2539], ["O", 0.6237, 0.7188, 0.01], ["O", 0.7607, 0.7949, 0.4125], ["In", 0.8009, 0.1207, 0.3607], ["In", 0.6744, 0.3758, 0.3992], ["O", 0.4517, 0.7769, 0.7412], ["In", 0.5799, 0.4096, 0.7018], ["In", 0.9565, 0.4992, 0.9888], ["In", 0.3833, 0.9473, 0.5337], ["O", 0.3531, 0.7854, 0.4387], ["O", 0.6538, 0.4779, 0.5486], ["In", 0.1329, 0.8044, 0.6591], ["In", 0.8971, 0.5768, 0.2785], ["O", 0.2384, 0.97, 0.6396], ["O", 0.8125, 0.5706, 0.8947], ["O", 0.4295, 0.3703, 0.8166], ["O", 0.8068, 0.6902, 0.1697], ["O", 0.2274, 0.8414, 0.8344], ["O", 0.5984, 0.9259, 0.8751], ["O", 0.3853, 0.1329, 0.8048], ["O", 0.3038, 0.295, 0.515], ["O", 0.5262, 0.9345, 0.3963], ["Al", 0.8557, 0.5182, 0.7547], ["Al", 0.2915, 0.901, 0.0768], ["O", 0.7032, 0.8261, 0.6561], ["O", 0.2981, 0.0355, 0.0025], ["In", 0.1842, 0.1638, 0.5551], ["O", 0.5528, 0.9981, 0.079], ["Al", 0.1043, 0.7171, 0.1477], ["O", 0.0769, 0.676, 0.7858], ["Al", 0.6707, 0.5871, 0.9472], ["Al", 0.5758, 0.868, 0.7343], ["In", 0.7854, 0.9557, 0.9039], ["Al", 0.0692, 0.1467, 0.2573], ["O", 0.6225, 0.2213, 0.7691], ["O", 0.3952, 0.4805, 0.0376], ["O", 0.5561, 0.8283, 0.2083], ["O", 0.0122, 0.6696, 0.0365], ["O", 0.1267, 0.0251, 0.336], ["Al", 0.5456, 0.8448, 0.0412], ["In", 0.2282, 0.0294, 0.8224], ["O", 0.8439, 0.6362, 0.6518], ["In", 0.4298, 0.2389, 0.3993], ["Al", 0.2787, 0.0505, 0.2894], ["O", 0.0712, 0.2595, 0.366]]}, "structure_after_r2scan": {"lattice_angstrom": [[11.415, 0.092, -0.189], [0.092, 11.508, 0.148], [-0.189, 0.148, 11.35]], "sites_fractional": [["Al", 0.4305, 0.5028, 0.8867], ["O", 0.8029, 0.9412, 0.093], ["Al", 0.1596, 0.5476, 0.8257], ["O", 0.4933, 0.3825, 0.2925], ["O", 0.9232, 0.1759, 0.2013], ["O", 0.6526, 0.5029, 0.0774], ["O", 0.8673, 0.333, 0.9925], ["Al", 0.5171, 0.9935, 0.2381], ["O", 0.7295, 0.5437, 0.3375], ["Al", 0.9598, 0.0476, 0.7083], ["O", 0.0461, 0.9899, 0.837], ["In", 0.5379, 0.1244, 0.9021], ["O", 0.8049, 0.057, 0.7499], ["O", 0.7189, 0.1315, 0.9736], ["In", 0.5633, 0.3548, 0.1221], ["O", 0.4774, 0.223, 0.0433], ["O", 0.4872, 0.6392, 0.2961], ["O", 0.3155, 0.607, 0.8502], ["O", 0.5317, 0.9794, 0.6317], ["O", 0.9827, 0.4757, 0.4082], ["O", 0.2382, 0.5139, 0.3995], ["O", 0.2334, 0.6574, 0.2176], ["O", 0.3423, 0.9208, 0.2249], ["O", 0.7641, 0.4003, 0.7408], ["O", 0.1482, 0.4903, 0.9729], ["Al", 0.3291, 0.1663, 0.0825], ["In", 0.1855, 0.6982, 0.4003], ["O", 0.0234, 0.0775, 0.5592], ["Al", 0.0312, 0.9651, 0.4506], ["Al", 0.6597, 0.8839, 0.4955], ["In", 0.6547, 0.1208, 0.6205], ["In", 0.6349, 0.6473, 0.1915], ["In", 0.3631, 0.5232, 0.2543], ["O", 0.8321, 0.2746, 0.4509], ["O", 0.8656, 0.8069, 0.8541], ["O", 0.1857, 0.2049, 0.7459], ["In", 0.851, 0.8433, 0.2563], ["In", 0.1172, 0.4176, 0.2963], ["O", 0.3176, 0.0878, 0.4327], ["O", 0.4135, 0.123, 0.2367], ["O", 0.568, 0.5475, 0.8409], ["Al", 0.8605, 0.3075, 0.1445], ["Al", 0.6991, 0.053, 0.1068], ["O", 0.1007, 0.8315, 0.4804], ["In", 0.0457, 0.8081, 0.9114], ["O", 0.9596, 0.4324, 0.1742], ["O", 0.7323, 0.0199, 0.5017], ["O", 0.4284, 0.4984, 0.6175], ["In", 0.8067, 0.247, 0.8391], ["O", 0.9952, 0.4545, 0.7942], ["Al", 0.2599, 0.4078, 0.0393], ["O", 0.9613, 0.2092, 0.7556], ["O", 0.2632, 0.2724, 0.9731], ["O", 0.9554, 0.8842, 0.6495], ["Al", 0.4805, 0.7855, 0.3471], ["Al", 0.0667, 0.3207, 0.7379], ["In", 0.2543, 0.4533, 0.5788], ["In", 0.4187, 0.6705, 0.5896], ["Al", 0.8488, 0.7878, 0.6996], ["Al", 0.3103, 0.2736, 0.8196], ["O", 0.2296, 0.6505, 0.5924], ["O", 0.5624, 0.7427, 0.498], ["In", 0.7174, 0.6329, 0.5022], ["Al", 0.3527, 0.7552, 0.8583], ["Al", 0.9723, 0.3302, 0.4659], ["O", 0.208, 0.4153, 0.7575], ["O", 0.2534, 0.3892, 0.1913], ["O", 0.9093, 0.9785, 0.3521], ["O", 0.3984, 0.8132, 0.9968], ["O", 0.5874, 0.2313, 0.4792], ["O", 0.7247, 0.3066, 0.2177], ["O", 0.0202, 0.7201, 0.2794], ["O", 0.1493, 0.8447, 0.0725], ["O", 0.2007, 0.1523, 0.1817], ["O", 0.0731, 0.3388, 0.5828], ["O", 0.6618, 0.0674, 0.2515], ["O", 0.623, 0.7202, 0.0058], ["O", 0.7586, 0.793, 0.4136], ["In", 0.7955, 0.1223, 0.3624], ["In", 0.6723, 0.3758, 0.3962], ["O", 0.4526, 0.7769, 0.7413], ["In", 0.579, 0.4087, 0.7011], ["In", 0.9614, 0.4979, 0.9893], ["In", 0.3809, 0.9471, 0.5318], ["O", 0.3502, 0.7869, 0.439], ["O", 0.6485, 0.4752, 0.5443], ["In", 0.1333, 0.804, 0.6598], ["In", 0.8971, 0.5752, 0.2757], ["O", 0.2393, 0.9799, 0.6367], ["O", 0.8142, 0.573, 0.8946], ["O", 0.4315, 0.3672, 0.8201], ["O", 0.8061, 0.696, 0.1714], ["O", 0.2282, 0.8408, 0.8283], ["O", 0.6007, 0.9243, 0.8769], ["O", 0.3847, 0.1331, 0.8067], ["O", 0.3079, 0.2924, 0.5176], ["O", 0.5245, 0.9339, 0.3934], ["Al", 0.8543, 0.5196, 0.7556], ["Al", 0.293, 0.8968, 0.0777], ["O", 0.7015, 0.8305, 0.6582], ["O", 0.2986, 0.0338, 0.0069], ["In", 0.1877, 0.1625, 0.5575], ["O", 0.552, 0.9999, 0.0738], ["Al", 0.1065, 0.7171, 0.1491], ["O", 0.0768, 0.675, 0.7864], ["Al", 0.6733, 0.5894, 0.9472], ["Al", 0.5749, 0.8693, 0.7353], ["In", 0.7887, 0.956, 0.9055], ["Al", 0.0659, 0.1468, 0.2563], ["O", 0.6222, 0.2239, 0.761], ["O", 0.402, 0.4734, 0.0395], ["O", 0.5563, 0.8298, 0.2052], ["O", 0.0148, 0.6665, 0.0381], ["O", 0.124, 0.0225, 0.3365], ["Al", 0.5491, 0.8496, 0.0318], ["In", 0.2292, 0.0303, 0.8246], ["O", 0.841, 0.639, 0.6519], ["In", 0.4257, 0.2372, 0.3926], ["Al", 0.2729, 0.0468, 0.2861], ["O", 0.0717, 0.2551, 0.3684]]}, "run_times": ["r²SCAN and HSE06 on the channel's crystal in our DFT code (4 atoms): 11 s on 16 vCPUs (Intel Xeon).", "melt, quench and vibrations of the glass with PET-MAD, 6 runs (120 atoms): 2,174 to 2,295 s each on 4 vCPUs (AMD EPYC).", "r²SCAN relaxation of the glass in our DFT code, 6 runs (120 atoms): 170 to 419 s each on 16 vCPUs (AMD EPYC).", "levels of the glass in our DFT code, once with HSE06 and twice with dielectric-dependent PBE0, 6 runs (120 atoms): 229 to 1,164 s each on 16 vCPUs (AMD EPYC, Intel Xeon).", "melt and quench of the insulator on the channel with PET-MAD, 10 runs (302 atoms): 689 to 1,858 s each on 16 vCPUs (AMD EPYC, Intel Xeon).", "r²SCAN relaxation of the stack in our DFT code, 10 runs (392 atoms): 281 to 630 s each on 16 vCPUs (AMD EPYC, Intel Xeon)."]}